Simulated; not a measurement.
{"material": "amorphous SiO₂/largely crystalline HfO₂ with an oxide layer of Te, at 10.9×10¹⁴ cations/cm²", "family": "thinner and thicker dipole layers between amorphous silica and largely crystalline hafnia", "design": {"dopant": "Te", "codopant": null, "share": 50, "cations": 12}, "added_cations_1e14_per_cm2": {"Te": 10.88}, "method": "Learned potentials made this structure. NEP89 quenched the two films, and PET-MAD relaxed them, and then, with every mass set to 25 u, melted the middle of the stack at 5000 K, held it at 3200 K for 4.5 ps, cooled it to 1400 K in 9 ps and then to 100 K, and relaxed it. r²SCAN at 500 eV (PAW, Γ point, dipole correction) then relaxed it for up to 12 steps, towards 0.12 eV/Å. Atoms tagged 0 stayed where the potentials put them, and those tagged 2 moved as one body. The undoped stacks' and crystalline oxides' values were calculated beforehand in the DFT code, with the same PAW files. A threshold shift is the vacuum step of a blank, which is the same stack with a layer of HfO₂, less this stack's. The blank's layer has as many cations as this one. What HSE06 adds to the blank is taken from a blank with eight. No cell was tested for whether bonds still join the silica to the hafnia.", "check_against_measurements": "At this dose the method failed its check. With La, Al and Y, mean shifts from the blank were 0.37 V off, where predicting no shift gives 0.29, though the three came out in the measured order. From the stack with no layer, which wasn't the check's zero, they were 0.20 V off. The measured values were interpolated or scaled from other doses, and the other elements and quantities are unchecked at this one. No measured shift was compared for Te.", "limits": "There is no silicon channel, gate metal or fixed charge, and the layer was put at the interface by hand. The potentials have no explicit long-range electrostatics. PET-MAD's energies favour large dipoles more than r²SCAN's do, so it probably exaggerates differences between layers. The slab's free faces can set its gap. The melt's height is fixed by an assumed volume for each oxide, which the added thickness mostly repeats.", "note": "This is one small glass. Its step scatters from glass to glass by 0.6 to 1.2 V, depending on the layer, so only the mean of many is a prediction. A state's shares are as the DFT code divides it among the atoms, and another division would give other shares.", "zero_of_the_shifts": "The blank only adds HfO₂ to HfO₂, which should shift nothing, yet its vacuum step lies 0.41 ± 0.05 V from that of the stack with no layer, for an unknown cause. So the zero of these shifts is unsure by about that much, and those from the blank were mostly more negative than the measured ones.", "threshold_shift_of_all_cells_V": {"mean": -0.941, "standard_error": 0.08, "cells": 128, "mean_from_the_stack_with_no_layer": -0.531}, "r2SCAN": {"vacuum_step_hafnia_less_silica_eV": -0.559, "slab_gap_eV": 2.661, "highest_filled_state_shares": {"O": 0.93, "Si": 0.0, "Hf": 0.03, "Te": 0.04}, "lowest_empty_state_shares": {"O": 0.43, "Si": 0.02, "Hf": 0.0, "Te": 0.54}, "threshold_shift_V": -1.127, "largest_force_left_eV_per_angstrom": 0.11, "dopants": {"Te": {"effective_coordination_number": 3.33, "oxygen_bond_angstrom": 1.927, "share_of_its_oxygens_on_Si": 0.36, "share_of_its_oxygens_on_Hf": 0.27}}, "Si_O_Si_bridges": 42, "oxygens_on_one_Si": 12, "O_O_bonds": 0}, "structure_from_the_learned_potentials": {"cell_angstrom": [10.5, 10.5, 32.0], "elements": "O O O O O Si O Si O O O O Si O Si O Si O Si O O O O Si O Si Si Si O Si O O O Si O Si Si O Si Si O O Si O O Si O Si O O O O O O O Si Si O O O O Si O O O O O O Si O O Si O Hf O O O O Hf Hf O O Hf O O Hf O O Hf O Hf O O O O O Hf O Hf O O O O O O O Hf O O O Hf Hf Hf O O Hf O Hf Hf O O O Hf Hf Hf O O O O O O Hf Hf Hf O O Hf O O O O O O Hf Te Te O O O Te Te O O O O Te O O O O O O O O Te O Te O O Te O Te O O O Te O Te Te O", "tags": "000101110101011001100000000101101110000000101101110011000101111110111101122221211211221121212222121122221221211221121212221111222112111211111212111111111111111111111111111111111111", "positions_angstrom": [[1.98, 3.914, 8.009], [7.871, 2.614, 8.127], [5.545, 5.747, 6.631], [4.174, 7.491, 9.43], [4.013, 0.08, 6.051], [8.817, 2.824, 13.146], [1.355, 3.251, 12.076], [0.578, 6.312, 11.202], [9.98, 6.447, 5.25], [5.346, 6.475, 19.195], [4.756, 4.007, 8.399], [3.272, 3.044, 10.329], [0.583, 4.335, 8.739], [6.374, 8.702, 10.486], [3.221, 7.899, 10.688], [0.914, 9.46, 8.989], [7.845, 2.907, 6.512], [8.95, 4.406, 12.691], [2.049, 10.458, 9.631], [8.814, 4.104, 5.991], [8.344, 1.584, 5.677], [6.611, 7.559, 8.308], [1.002, 4.284, 5.596], [5.262, 9.753, 6.667], [1.362, 9.98, 6.475], [8.335, 0.04, 6.199], [10.143, 5.045, 6.09], [6.897, 1.657, 11.25], [5.351, 8.254, 6.044], [5.569, 6.706, 12.468], [7.342, 2.432, 12.593], [2.798, 0.661, 8.303], [6.964, 6.085, 11.809], [6.735, 9.302, 11.938], [9.979, 1.793, 12.637], [9.176, 7.733, 5.888], [5.084, 4.227, 6.829], [10.095, 8.07, 7.185], [2.203, 3.553, 6.421], [0.196, 9.522, 7.54], [6.27, 3.27, 6.261], [4.989, 9.603, 8.254], [1.034, 1.684, 12.114], [9.394, 0.018, 7.454], [8.294, 1.588, 10.39], [4.795, 3.566, 9.925], [2.123, 1.965, 6.116], [2.493, 3.85, 15.933], [8.247, 9.506, 12.488], [5.86, 2.412, 10.279], [6.756, 10.362, 6.538], [8.835, 9.25, 5.27], [1.686, 7.378, 10.69], [3.631, 7.357, 21.326], [10.26, 2.956, 8.912], [2.582, 0.539, 6.704], [6.294, 7.138, 6.761], [3.064, 9.532, 10.552], [7.734, 7.048, 6.08], [4.089, 7.215, 11.903], [8.28, 4.265, 10.187], [8.351, 5.314, 11.445], [4.859, 4.791, 10.983], [1.004, 6.056, 12.749], [1.265, 0.935, 10.686], [10.331, 5.324, 7.692], [3.983, 3.144, 12.955], [0.884, 5.06, 10.164], [8.715, 2.852, 9.446], [2.861, 2.296, 15.483], [3.7, 4.014, 6.013], [5.52, 8.372, 9.16], [9.367, 0.156, 14.973], [1.818, 7.374, 25.223], [5.316, 0.691, 26.75], [0.068, 1.004, 24.924], [5.315, 3.498, 26.688], [10.473, 5.314, 20.969], [8.819, 2.124, 25.218], [5.262, 1.144, 21.347], [0.067, 0.079, 21.17], [1.816, 0.691, 26.746], [3.631, 3.754, 22.601], [5.354, 10.162, 22.767], [5.32, 8.751, 26.697], [5.319, 7.375, 25.227], [1.687, 7.636, 22.966], [3.563, 2.324, 21.165], [3.569, 10.039, 26.322], [1.989, 4.929, 22.348], [0.07, 10.041, 26.32], [0.149, 9.037, 17.428], [3.568, 1.005, 24.93], [8.818, 5.938, 26.748], [5.313, 5.937, 26.75], [7.072, 8.783, 24.745], [1.918, 0.995, 21.358], [0.068, 6.257, 24.928], [8.833, 1.176, 21.377], [5.404, 7.668, 23.108], [1.816, 5.937, 26.744], [3.568, 6.258, 24.928], [1.814, 3.498, 26.683], [7.067, 6.259, 24.935], [4.328, 4.694, 20.775], [3.561, 3.527, 24.733], [0.065, 4.787, 26.313], [3.569, 10.322, 21.035], [0.068, 8.778, 24.742], [8.879, 4.934, 22.948], [0.136, 3.885, 22.574], [3.564, 4.788, 26.314], [5.317, 2.123, 25.221], [8.894, 2.408, 23.049], [1.601, 1.512, 19.259], [7.069, 10.041, 26.326], [5.305, 2.381, 23.08], [1.817, 2.123, 25.214], [7.064, 9.029, 22.625], [1.821, 8.749, 26.692], [8.816, 3.499, 26.687], [0.063, 3.529, 24.73], [1.612, 6.707, 21.072], [5.478, 6.4, 21.433], [0.034, 9.116, 22.641], [8.732, 10.207, 22.833], [7.066, 3.532, 24.735], [7.068, 1.008, 24.937], [8.82, 8.75, 26.7], [1.496, 4.467, 14.86], [7.119, 7.66, 21.134], [7.066, 4.788, 26.319], [7.079, 3.771, 22.656], [3.583, 8.95, 22.591], [8.77, 7.652, 23.142], [8.823, 0.692, 26.747], [8.784, 6.387, 21.525], [1.758, 2.396, 23.005], [5.328, 4.953, 22.936], [5.558, 1.192, 19.195], [8.669, 2.827, 14.766], [3.576, 8.781, 24.74], [10.298, 7.786, 21.135], [8.819, 7.377, 25.228], [8.566, 8.994, 14.425], [1.181, 3.318, 19.241], [3.91, 4.756, 15.989], [7.16, 5.129, 21.121], [7.045, 2.356, 21.235], [7.007, 0.093, 18.792], [9.204, 7.651, 17.997], [8.424, 5.832, 18.73], [10.053, 3.475, 18.217], [5.169, 5.683, 13.697], [8.514, 1.192, 19.152], [5.671, 4.596, 15.24], [0.33, 6.564, 17.904], [2.019, 3.674, 17.437], [6.142, 0.321, 11.797], [7.708, 3.445, 17.109], [10.098, 8.11, 13.884], [5.55, 2.808, 14.851], [6.082, 8.208, 12.986], [8.583, 7.456, 16.267], [1.727, 7.975, 17.804], [1.729, 8.295, 19.639], [4.181, 5.055, 18.925], [10.41, 2.663, 20.95], [9.464, 6.48, 11.124], [2.948, 4.292, 11.766], [7.101, 10.342, 20.861], [8.262, 3.93, 18.839], [1.86, 10.115, 22.888], [2.098, 0.998, 13.181], [2.521, 5.899, 19.175], [3.773, 1.589, 14.005], [1.729, 7.178, 15.42], [8.868, 1.635, 16.289], [0.4, 6.221, 14.626], [7.265, 0.73, 16.684]]}, "structure_after_r2SCAN": {"cell_angstrom": [10.5, 10.5, 32.0], "elements": "O O O O O Si O Si O O O O Si O Si O Si O Si O O O O Si O Si Si Si O Si O O O Si O Si Si O Si Si O O Si O O Si O Si O O O O O O O Si Si O O O O Si O O O O O O Si O O Si O Hf O O O O Hf Hf O O Hf O O Hf O O Hf O Hf O O O O O Hf O Hf O O O O O O O Hf O O O Hf Hf Hf O O Hf O Hf Hf O O O Hf Hf Hf O O O O O O Hf Hf Hf O O Hf O O O O O O Hf Te Te O O O Te Te O O O O Te O O O O O O O O Te O Te O O Te O Te O O O Te O Te Te O", "tags": "000101110101011001100000000101101110000000101101110011000101111110111101122221211211221121212222121122221221211221121212221111222112111211111212111111111111111111111111111111111111", "positions_angstrom": [[1.98, 3.914, 8.009], [7.871, 2.614, 8.127], [5.545, 5.747, 6.631], [4.187, 7.48, 9.422], [4.013, 0.08, 6.051], [8.814, 2.836, 13.111], [1.371, 3.26, 12.058], [0.612, 6.298, 11.218], [9.98, 6.447, 5.25], [5.691, 7.255, 19.325], [4.756, 4.007, 8.399], [3.289, 3.012, 10.333], [0.583, 4.335, 8.739], [6.376, 8.727, 10.473], [3.25, 7.888, 10.692], [0.914, 9.46, 8.989], [7.845, 2.907, 6.512], [8.935, 4.428, 12.694], [2.058, 10.449, 9.636], [8.814, 4.104, 5.991], [8.344, 1.584, 5.677], [6.611, 7.559, 8.308], [1.002, 4.284, 5.596], [5.262, 9.753, 6.667], [1.362, 9.98, 6.475], [8.335, 0.04, 6.199], [10.143, 5.045, 6.09], [6.902, 1.642, 11.238], [5.351, 8.254, 6.044], [5.632, 6.713, 12.446], [7.334, 2.47, 12.551], [2.798, 0.661, 8.303], [6.994, 6.114, 11.717], [6.785, 9.302, 11.926], [9.964, 1.82, 12.565], [9.176, 7.733, 5.888], [5.084, 4.227, 6.829], [10.095, 8.07, 7.185], [2.203, 3.553, 6.421], [0.196, 9.522, 7.54], [6.27, 3.27, 6.261], [4.989, 9.603, 8.254], [1.035, 1.693, 12.121], [9.394, 0.018, 7.454], [8.297, 1.568, 10.372], [4.808, 3.526, 9.916], [2.123, 1.965, 6.116], [2.594, 3.997, 15.992], [8.31, 9.512, 12.409], [5.855, 2.35, 10.239], [6.756, 10.362, 6.538], [8.835, 9.25, 5.27], [1.725, 7.361, 10.703], [4.004, 7.997, 21.461], [10.26, 2.956, 8.912], [2.582, 0.539, 6.704], [6.294, 7.138, 6.761], [3.083, 9.521, 10.54], [7.734, 7.048, 6.08], [4.142, 7.207, 11.894], [8.301, 4.258, 10.18], [8.38, 5.324, 11.424], [4.897, 4.729, 10.99], [1.041, 6.019, 12.756], [1.298, 0.921, 10.708], [10.331, 5.324, 7.692], [3.95, 3.121, 13.007], [0.901, 5.058, 10.155], [8.718, 2.842, 9.447], [2.834, 2.398, 15.578], [3.7, 4.014, 6.013], [5.525, 8.375, 9.162], [9.518, 0.177, 14.887], [2.211, 8.056, 25.374], [5.708, 1.373, 26.902], [0.46, 1.687, 25.076], [5.707, 4.18, 26.84], [10.843, 5.998, 21.146], [9.212, 2.806, 25.369], [5.673, 1.777, 21.502], [0.479, 0.785, 21.376], [2.208, 1.374, 26.897], [4.032, 4.417, 22.725], [5.742, 10.84, 22.95], [5.712, 9.434, 26.848], [5.712, 8.057, 25.379], [2.095, 8.292, 23.124], [3.991, 2.966, 21.316], [3.962, 10.722, 26.474], [2.389, 5.572, 22.445], [0.462, 10.724, 26.472], [0.112, 9.26, 17.66], [3.96, 1.688, 25.082], [9.211, 6.621, 26.899], [5.706, 6.62, 26.902], [7.465, 9.466, 24.897], [2.364, 1.632, 21.525], [0.46, 6.94, 25.08], [9.217, 1.817, 21.547], [5.794, 8.328, 23.231], [2.209, 6.62, 26.895], [3.96, 6.941, 25.079], [2.207, 4.181, 26.835], [7.46, 6.941, 25.087], [4.743, 5.332, 20.782], [3.954, 4.21, 24.885], [0.458, 5.47, 26.464], [3.983, 10.941, 21.183], [0.46, 9.461, 24.894], [9.262, 5.6, 23.145], [0.498, 4.53, 22.702], [3.956, 5.47, 26.466], [5.709, 2.806, 25.373], [9.282, 3.081, 23.19], [1.978, 2.15, 19.496], [7.462, 10.724, 26.478], [5.715, 3.063, 23.217], [2.209, 2.805, 25.366], [7.457, 9.691, 22.808], [2.214, 9.432, 26.843], [9.209, 4.182, 26.838], [0.455, 4.212, 24.881], [1.984, 7.36, 21.253], [5.881, 7.075, 21.525], [0.434, 9.809, 22.821], [9.131, 10.883, 23.022], [7.458, 4.215, 24.887], [7.461, 1.691, 25.088], [9.212, 9.433, 26.851], [1.502, 4.536, 14.973], [7.53, 8.328, 21.288], [7.459, 5.471, 26.471], [7.47, 4.436, 22.78], [3.991, 9.589, 22.748], [9.15, 8.343, 23.321], [9.215, 1.374, 26.899], [9.184, 7.057, 21.76], [2.124, 3.066, 23.116], [5.708, 5.624, 23.002], [5.99, 1.639, 19.321], [8.684, 2.77, 14.722], [3.969, 9.464, 24.892], [10.691, 8.465, 21.343], [9.212, 8.06, 25.379], [8.676, 9.047, 14.366], [1.424, 3.896, 19.309], [4.031, 4.832, 15.829], [7.599, 5.804, 21.232], [7.433, 3.012, 21.358], [7.404, 0.471, 19.046], [9.236, 7.746, 17.96], [8.466, 5.843, 18.022], [10.355, 3.751, 18.197], [5.306, 5.652, 13.656], [8.874, 1.653, 19.29], [5.762, 4.512, 15.162], [0.458, 6.828, 18.154], [2.365, 4.038, 17.562], [6.168, 0.315, 11.825], [8.008, 3.303, 17.067], [10.162, 8.131, 13.759], [5.528, 2.713, 14.87], [6.141, 8.206, 12.971], [8.919, 7.7, 16.144], [1.769, 8.299, 17.929], [2.009, 8.819, 19.678], [4.593, 5.806, 18.974], [10.636, 3.384, 21.027], [9.502, 6.478, 11.115], [2.99, 4.252, 11.769], [7.502, 10.98, 21.096], [8.524, 4.068, 18.696], [2.285, 10.766, 23.052], [2.037, 1.045, 13.258], [2.864, 6.487, 19.212], [3.705, 1.61, 14.117], [1.742, 7.257, 15.407], [9.145, 1.669, 16.243], [0.432, 6.289, 14.631], [7.7, 0.658, 16.882]]}, "run_times": ["melt and quench of 2 cells with the learned potential PET-MAD, 64 runs (180 atoms): 2,871 to 10,060 s each on 4 vCPUs (AMD EPYC, Intel Xeon).", "r²SCAN relaxation, 128 runs (180 atoms): 181 to 1,734 s each on 16 vCPUs (AMD EPYC, Intel Xeon).", "HSE06 single point, 4 runs (180 atoms): 1,315 to 2,470 s each on 16 vCPUs (Intel Xeon)."]}